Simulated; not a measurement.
{"formula": "Ca2MgPt2", "space_group": "Immm", "property": "electron–phonon coupling and superconductivity", "method": {"name": "Harmonic phonons and their coupling to the electrons by linear response in r²SCAN, without spin–orbit coupling, and then the isotropic Eliashberg equations, with an assumed μ* of 0.13, the conventional value (arXiv:cond-mat/9604124), which we take at the phonons' root mean square energy", "program": "dft", "known_error": "In our tests on 39 superconductors it gave 0.3 to 5.5 times the measured transition temperature, and typically 1.3 times, on 20 its λ was typically 1.5 times the value inferred from experiment, and a few metals that hardly superconduct, or don't, got transitions of up to 12 K."}, "notes": ["The mesh of phonons stands for a supercell 12 Å wide. The electrons' smearing of 0.4 eV, with which the phonons were calculated, can hide a weak charge-density wave. For the sums over the Fermi surface, the phonons and their coupling were interpolated onto a much denser mesh.", "Spin–orbit coupling is left out, which may matter with Pt.", "A transition temperature of zero means that none was found down to 0.1 K."], "caution": "Some of these results are doubtful; see the notes after them.", "structure": {"cell": {"a": 4.3, "b": 5.833, "c": 8.762}, "sites": [["Ca", "4i", 0, 0, 0.3], ["Mg", "2b", 0, 0.5, 0.5], ["Pt", "4g", 0, 0.2677, 0]], "relaxed_in": "r²SCAN", "starting_structure": "a calculated one from the Materials Project"}, "values": {"electron_phonon_coupling_lambda": 0.22, "lambda_by_the_element_that_moves": {"Ca": 0.06, "Mg": 0.03, "Pt": 0.12}, "three_lowest_branches_share_of_lambda_percent": 34, "most_strongly_coupled_share_of_the_zone_that_gives_half_of_lambda_percent": 42, "superconducting_temperature_K": 0.0, "superconducting_temperature_at_other_mu_star_K": {"0.10": 0, "0.16": 0}, "superconducting_temperature_anisotropic_K": 0.0, "sommerfeld_coefficient_with_phonon_enhancement_mJ_per_K2_per_mol_of_formula_units": 6.1, "states_of_both_spins_at_fermi_level_per_eV_per_atom": 0.42, "plasma_energy_eV": 5.0, "root_mean_square_fermi_speed_1e6_m_per_s": 0.71, "coupling_weighted_logarithmic_mean_phonon_energy_meV": 13, "coupling_weighted_root_mean_square_phonon_energy_meV": 17, "lambda_times_mean_square_phonon_energy_meV2": 65, "phonon_energy_below_which_half_of_lambda_lies_meV": 13, "highest_phonon_energy_meV": 40}, "ground_state": {"method": "r²SCAN", "program": "dft", "energy_above_hull_meV_per_atom": 0, "magnetic_order": "none"}, "notes_on_the_results": {"notes": ["With an eighth of the points on the mesh for the Fermi surface, λ comes out 5% lower. The full mesh's density of states is within 3% of the converged one. The phonons' own mesh wasn't refined. At q = (0, 0.5, 0.5) and q = (0.5, 0, 0.5) in the reciprocal axes of the cell that is given, where a distortion would double the primitive cell, the phonons are merely interpolated, so an instability there could be missed."]}, "run_times": {"this_property": ["r²SCAN single point, 2 runs (5 atoms): 9 s (96 k-points) and 25 s (864 k-points) on 4 vCPUs (AMD EPYC).", "r²SCAN relaxation (5 atoms, 432 k-points, 3 steps): 21 s on 4 vCPUs (AMD EPYC).", "r²SCAN DFPT electron–phonon coupling with its ground state, Boltzmann resistivity and Eliashberg equations (5 atoms, 432 k-points, 16-point q-mesh, 8,192-point fine k- and q-mesh): 27 min on 60 vCPUs (AMD EPYC).", "Together these used 27 vCPU-hours."]}}